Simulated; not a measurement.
{"formula": "NaBa3O2", "space_group": "Cmcm", "property": "magnetic ground state among collinear orders", "method": {"name": "r²SCAN+rVV10", "program": "dft", "known_error": "On oxides and halides that come out as metals without a U in our tests, it told rightly whether a magnet has a net moment or is an antiferromagnet in 25 of 44, and gave moments to 32 of 38 that have no magnetic order. Its competing phases and elements may have used any of our builds. Put on one zero, their energies agreed within 0.13 meV per atom in nine of ten, but about one magnetic run in fifty ended in another state."}, "notes": ["The moments are spins alone, and a site's is that within a sphere whose radius is about 0.4 of its atom's shortest bond.", "A label such as Ba1 counts that element's sites, in the structure's order.", "Without a U, r²SCAN+rVV10 can turn an insulating oxide or halide with moments into a metal."], "caution": "Some of these results are doubtful; see the notes after them.", "structure": {"cell": {"a": 10.835, "b": 14.217, "c": 6.53}, "sites": [["Na", "4c", 0, 0.1703, 0.25], ["Ba", "4c", 0, 0.5834, 0.25], ["Ba", "8g", 0.2349, 0.9092, 0.25], ["O", "8e", 0.3477, 0, 0]], "relaxed_in": "r²SCAN+rVV10", "starting_structure": "a calculated one from the Alexandria database"}, "values": {"magnetic_order": "antiferromagnetic", "kind_of_order_is_decided_in_this_method": true, "net_moment_μB_per_formula_unit": 0.0, "site_moments_μB": {"Na": [0.01, -0.01, 0.0], "Ba1": [0.02, -0.02, 0.0]}, "list_of_orders": [{"order": "the ground state's order (spins opposed in all of the Ba1–Na pairs at 5.87 Å and all of the Ba1–Ba1 pairs at 6.50 Å)", "energy_meV_per_magnetic_atom": -19.8}, {"order": "spins opposed in all of the Ba1–Ba1 pairs at 6.50 Å", "energy_meV_per_magnetic_atom": -19.8}, {"order": "spins opposed in half of the Ba2–Na pairs at 4.31 Å and half of the Na–Na pairs at 6.06 Å", "energy_meV_per_magnetic_atom": -7.9}, {"order": "parallel spins", "energy_meV_per_magnetic_atom": 0}]}, "ground_state": {"method": "r²SCAN+rVV10", "program": "dft", "energy_above_hull_meV_per_atom": 51}, "notes_on_the_results": {"notes": ["By their coarse meshes of k-points, the list's energies can be several meV off.", "The crystal's relaxation began in space group P2_1/m with 12 atoms in the primitive cell, and ended within 0.03 Å of the higher symmetry of space group Cmcm.", "Spins are parallel out to 5.56 Å, and opposed in all of the Ba1–Na pairs at 5.87 Å and in all of the Ba1–Ba1 pairs at 6.53 Å. Each spin is spread over several atoms or lies between them. The spin density's absolute value adds up to 0.85 μB per formula unit, and the moments within atomic spheres, without their signs, to 0.02. The state that counts as parallel spins has a net moment of 0.93 μB per formula unit. DFT often gives a metal weak moments that the real one lacks, so this one's may not be real.", "This is the lowest state found from 18 collinear starts. The list's distances and energies, per magnetic atom, are from rougher runs with fewer k-points, on the structure relaxed from parallel spins. With the two compared states relaxed and with the full k-points, this state lies 28 meV per magnetic atom below parallel spins. Most of the moment lies outside the spheres of the atoms that count as magnetic, so these energies aren't couplings between those atoms' spins. The list leaves out the starts that lost their opposed spins, or that were compared only on other k-points, and some higher states. The atoms that count as magnetic here are half of the Na and 1/6 of the Ba.", "In its magnetic order, a distortion shifts atoms by up to 0.02 Å, which is averaged out in the structure that is given."]}}